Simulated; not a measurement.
{"formula": "MgCoP2O7", "space_group": "C2", "property": "phonon spectrum", "method": {"name": "harmonic phonons by finite displacements in r²SCAN+U", "program": "Our DFT code for the forces and phonopy 4.13 for the interpolation, with our own scripts for the force constants and sums", "known_error": "In our tests of r²SCAN, 11 of 136 crystals with a measured structure had an imaginary mode, and in 7 crystals whose lowest mode was at 20i to 73i cm⁻¹, VASP's lay within 9 cm⁻¹ of it."}, "notes": ["The force constants are from frozen waves at 9 distinct wavevectors, on a superlattice that is at least 10 Å across.", "The LO–TO splitting is from Born charges and ε∞ found by perturbation theory in our DFT code with PBEsol+U, on the crystal as relaxed in PBEsol+U, with a U of 3.32 eV on Co, so the longitudinal modes and the highest frequency are less sure than the rest.", "The optical frequencies at Γ are without the shift of the longitudinal modes.", "The zone's boundary is listed only where a wave doubles the cell.", "The dispersion's lines are in the reciprocal axes of the conventional cell, and run from Γ up to the wave that doubles the primitive cell. A point with * is interpolated, which is least sure for the lowest branches, and can make a real mode imaginary. At ζ = 0 the longitudinal modes have their shift for that direction. A mode with * that lies below the lowest calculated one may be the interpolation's own error.", "A negative frequency is an imaginary one.", "Wavevectors q are in the reciprocal axes of the conventional cell. After ≡ comes the shortest equivalent one.", "The remaining notes are on the crystal's structure and ground state.", "In our tests on oxides, the gap in r²SCAN with a U missed measured ones by 0.5 eV on average, and was about as often too wide as too narrow.", "r²SCAN+U can choose the wrong magnetic order, or give one to a crystal that really has none."], "caution": "Some of these results are doubtful; see the notes after them.", "values": {"has_imaginary_modes": null, "most_imaginary_frequency_cm-1": null, "most_imaginary_at": null, "highest_frequency_cm-1": null, "optical_frequencies_at_gamma_cm-1": null, "highest_longitudinal_frequency_at_gamma_cm-1": null, "frequencies_at_zone_boundary_cm-1": null, "dispersion_cm-1": null, "density_of_states": null, "mean_frequency_cm-1": null, "zero_point_energy_meV_per_atom": null, "vibrational_entropy_J_per_K_mol_atoms": null, "isochoric_heat_capacity_J_per_K_mol_atoms": null}, "structure": {"cell": {"a": 6.492, "b": 8.298, "c": 4.509, "beta": 103.4}, "sites": [["Mg", "2a", 0, 0, 0], ["Co", "2a", 0, 0.6224, 0], ["P", "4c", 0.2183, 0.3165, 0.4072], ["O", "2b", 0, 0.3363, 0.5], ["O", "4c", 0.1212, 0.8126, 0.2872], ["O", "4c", 0.2154, 0.1629, 0.2242], ["O", "4c", 0.2364, 0.4671, 0.2195]], "relaxed_in": "r²SCAN+U (U = 2.3 eV on Co)", "starting_structure": "a calculated one from the Materials Project"}, "ground_state": {"method": "r²SCAN+U", "program": "our DFT code", "energy_above_hull_meV_per_atom": 5, "magnetic_order": "antiferromagnetic"}, "notes_on_the_results": {"notes": ["Those differ slightly, which adds to the error of any difference between the runs, and can by itself fail a check.", "There are imaginary modes at 9 of the 9 wavevectors that were calculated. The lowest calculated mode is 320i cm⁻¹ at q = (0, 0, 1/2). It has 48% of its kinetic energy on Co and 44% on O. Co moves furthest. So the crystal, as calculated, would distort at 0 K. But the noise in the force constants is put at 1.70 eV/Å², far above the usual. With a Hubbard U that can mean that the slightest shifts rearrange the electrons, so that the forces aren't proportional to them. The size of that frequency then means little.", "The sums over the modes don't count as values, since they need every mode to be real. With every imaginary mode, which is 3.0% of all, taken as a real one of the same size, the sums over the zone give a mean frequency of 498 cm⁻¹, a zero-point energy of 92.7 meV per atom, and at 298 K an entropy of 15.7 and a heat capacity of 16.2 J/(K·mol of atoms). The lowest gap in the spectrum runs from 489 to 512 cm⁻¹.", "With a Hubbard U, so large an imaginary mode, beside unusually noisy force constants, may mean that the electrons' calculated state is itself unstable, or nearly so, to an order of charges or orbitals that its cell or symmetry leaves out. It then doesn't show that the real crystal distorts. So none of its frequencies counts as a value.", "The forces are those of its calculated antiferromagnetic order at 0 K."]}, "run_times": {"this_property": ["Our DFT code, r²SCAN+U single point, 220 runs (spin-polarised): from 17 s (22 atoms, 64 k-points) to 15 min (44 atoms, 32 k-points) on 16 vCPUs, summing to 11 h.", "Our DFT code, r²SCAN+U single point, 2 runs (44 atoms, 32 k-points, spin-polarised): 5.8 to 14 min each on 16 vCPUs (Intel Xeon).", "Our DFT code, PBEsol+U single point, 4 runs (22 atoms, spin-polarised): from 12 s (24 k-points, light settings) to 18 s (45 k-points) on 4 vCPUs (AMD EPYC), summing to 56 s.", "Our DFT code, PBEsol+U single point (22 atoms, 192 k-points, spin-polarised): 18 s on 16 vCPUs (AMD EPYC).", "Our DFT code, PBEsol+U search for the lowest filling of the orbitals, 2 runs (22 atoms, 12 k-points, spin-polarised, light settings): 10 to 34 s each on 4 vCPUs (AMD EPYC).", "Our DFT code, PBEsol+U relaxation (22 atoms, 45 k-points, spin-polarised, 7 steps): 15 s on 16 vCPUs (AMD EPYC).", "Our DFT code, PBEsol+U single point with band energies, 3 runs (22 atoms, 192 k-points, spin-polarised): from 21 s (bands at 15 k-points) to 34 s (bands at 91 k-points) on 16 vCPUs (AMD EPYC), summing to 78 s.", "Our DFT code, PBEsol+U DFPT permittivity and Born charges with their ground state (22 atoms, 45 k-points, spin-polarised): 3.4 min on 16 vCPUs (AMD EPYC).", "phonopy, phonon spectrum and thermal properties from given force constants (11 atoms): 5 s on 4 vCPUs (AMD EPYC).", "phonopy, phonon density of states from given force constants (11 atoms): 4 s on 4 vCPUs (AMD EPYC).", "phonopy, phonon dispersion from given force constants (11 atoms): 2 s on 4 vCPUs (AMD EPYC).", "Together these used 187 vCPU-hours."]}}